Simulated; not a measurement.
{"material": "amorphous B₁O₁.₂₉N₀.₁₄ on monolayer MoSe₂", "family": "amorphous insulators on monolayer channels", "design": {"channel": "MoSe2", "host": "B", "guest": null, "share": 0.4, "nitrogen": 0.1}, "what": "one periodic stack of amorphous B₁O₁.₂₉N₀.₁₄ and monolayer MoSe₂, with two interfaces", "formula": "Mo12B66H8N10O88Se24", "method": "A stack is periodic, with one perfect trigonal prismatic sheet of 12 formula units between the two faces of a film of the insulator. The film was melted and quenched alone by the learned potential PET-MAD, with every mass set to 25 u, and four hydrogens on each face, which extra anions balance (two H₂O in an oxide). Restraints kept it within 21 Å, the anions apart, and each hydrogen on an anion near its face. That potential, with D3's dispersion, laid the sheet on the film and set the stack's height. Then r²SCAN+rVV10 relaxed its atoms for up to about eight steps at Γ, and r²SCAN at one other k-point lined up the sheet and the film's middle by the potentials at their atoms. The insulator's edges are medians over 6 cells of the glass alone, which PET-MAD quenched and r²SCAN relaxed. They are from PBE0 with 1/ε∞ of exact exchange, in one snapshot of PET-MAD's zero-point and 300 K vibrations. The sheet is cut from the 2H crystal, as r²SCAN+rVV10 relaxes that. Its edges are the free sheet's in HSE06, each moved as spin–orbit coupling moves r²SCAN's. The code is our DFT code, but for the crystal, the spin–orbit shifts and the glass's ε∞, which are VASP's.", "check_against_measurements": {"summary": "This method failed its check, against 20 barriers for holes by photoemission on MoS₂ and WS₂ of one or more layers. A change of insulator was 1.31 eV off (root mean square), where 0.5 was allowed and predicting no change gives 1.28. The values were 1.0 eV off, and the worst, one each of TiO₂ and ZnO, 2.5 eV. Three changes of channel on silica were 0.95 eV off, against 0.57. Six conduction edges by internal photoemission were from 0.4 eV too low to 1.4 eV too high. These figures are from before hydrogen was tethered to the anions in the melt. The channel's gap, which the barrier for electrons subtracts, is unchecked, as are the density, the permittivity and the bonds.", "properties": {}}, "caveats": ["The barriers rest on the dipoles of the film's faces, which the potential and the assumed amount of hydrogen set, and the standard errors leave that out. The potential feels no long-range field, and nothing keeps a film unpolarised. So a stack's barriers are for the film's middle, between faces whose own can differ by 2 eV. An insulator that is grown on a sheet may meet it quite differently, and its screening of the sheet's gap isn't included.", "A stack has a gap if r²SCAN gives it over 0.3 eV at its one k-point. The others are averaged in, and the mean is unsound if they are the majority.", "By our own rule, a cell is partly crystallised if its cations' strongest Bragg peak is over half a perfect crystal's. Glassy ones have 0.15 to 0.4 of it, and some lie between.", "The hybrid's gaps of these glasses can miss those of real films by about 2 eV either way. Silica's is 9.9 eV against a measured 8.9 (Afanas'ev and Stesmans, 2000).", "The quick quench leaves defects in some films, such as molecules of water, or silicon with under four anions."], "this_stack": {"electron_barrier_ev": 1.195, "hole_barrier_ev": 6.328, "r2scan_gap_at_one_k_point_ev": 0.039}, "mean_of_all_stacks": {"electron_barrier_ev": 2.998, "hole_barrier_ev": 4.526, "percent_with_a_gap": 75.0}, "partly_crystallised": false, "strongest_bragg_peak_of_the_cations": 0.173, "closest_pair_across_without_hydrogen": {"atoms": "Se–B", "angstrom": 2.94}, "hydrogens_on_no_anion": 0, "oxygens_with_two_or_more_hydrogens": 0, "quench_ps": 14.7, "structure_from_learned_potential": {"lattice_angstrom": [[11.46, 0.0, 0.0], [-5.73, 9.924, 0.0], [0.0, 0.0, 28.463]], "sites_fractional": [["Mo", 0.1773, 0.6659, 0.059], ["Se", 0.8428, 0.3315, 0.0008], ["Se", 0.8427, 0.3325, 0.1174], ["Mo", 0.3438, 0.9988, 0.0591], ["Se", 0.0095, 0.6645, 0.0007], ["Se", 0.0098, 0.6655, 0.1166], ["Mo", 0.1772, 0.1663, 0.0589], ["Se", 0.8431, 0.8318, 0.0006], ["Se", 0.8443, 0.8324, 0.1161], ["Mo", 0.3439, 0.4984, 0.0594], ["Se", 0.0102, 0.1661, 0.0008], ["Se", 0.0095, 0.165, 0.1167], ["Mo", 0.5103, 0.8318, 0.0593], ["Se", 0.177, 0.4986, 0.0013], ["Se", 0.1766, 0.4989, 0.1171], ["Mo", 0.5083, 0.331, 0.0591], ["Se", 0.178, 0.9999, 0.0007], ["Se", 0.1767, 0.9993, 0.1167], ["Mo", 0.6758, 0.665, 0.0589], ["Se", 0.3434, 0.3326, 0.001], ["Se", 0.3424, 0.3315, 0.1175], ["Mo", 0.8433, 0.999, 0.0586], ["Se", 0.5095, 0.6648, 0.001], ["Se", 0.5101, 0.6654, 0.1175], ["Mo", 0.6763, 0.1654, 0.0592], ["Se", 0.3442, 0.8323, 0.001], ["Se", 0.3435, 0.8323, 0.1174], ["Mo", 0.8424, 0.498, 0.0589], ["Se", 0.5099, 0.1651, 0.0009], ["Se", 0.5094, 0.1649, 0.1174], ["Mo", 0.0106, 0.8326, 0.0584], ["Se", 0.6756, 0.4979, 0.0009], ["Se", 0.675, 0.4974, 0.1165], ["Mo", 0.0094, 0.3319, 0.0591], ["Se", 0.6762, 0.9988, 0.0009], ["Se", 0.6774, 0.9991, 0.1168], ["N", 0.0741, 0.949, 0.8731], ["B", 0.2757, 0.548, 0.7568], ["B", 0.0959, 0.5735, 0.5572], ["B", 0.9274, 0.9934, 0.7722], ["O", 0.5612, 0.4326, 0.4536], ["B", 0.9369, 0.2595, 0.4344], ["O", 0.9895, 0.4455, 0.5509], ["O", 0.5225, 0.0265, 0.741], ["B", 0.5253, 0.411, 0.407], ["B", 0.9736, 0.7627, 0.7219], ["O", 0.1618, 0.4818, 0.7304], ["O", 0.9939, 0.4133, 0.6725], ["B", 0.298, 0.5582, 0.3293], ["B", 0.799, 0.8368, 0.708], ["O", 0.8817, 0.5877, 0.8585], ["B", 0.3441, 0.6939, 0.5526], ["O", 0.1646, 0.9142, 0.5628], ["O", 0.2391, 0.2526, 0.89], ["B", 0.192, 0.1383, 0.498], ["O", 0.0207, 0.3627, 0.4053], ["B", 0.7547, 0.8689, 0.5093], ["B", 0.4617, 0.317, 0.8137], ["O", 0.2112, 0.7573, 0.4132], ["B", 0.6959, 0.0801, 0.4298], ["N", 0.7124, 0.8422, 0.8934], ["B", 0.5664, 0.8363, 0.4064], ["B", 0.3369, 0.7928, 0.4286], ["B", 0.9871, 0.1354, 0.6405], ["B", 0.8472, 0.225, 0.3047], ["O", 0.2711, 0.2097, 0.4606], ["B", 0.1476, 0.8027, 0.5863], ["O", 0.0475, 0.1065, 0.7626], ["O", 0.3613, 0.8242, 0.5564], ["O", 0.4563, 0.6825, 0.5471], ["B", 0.2096, 0.7461, 0.6665], ["O", 0.5485, 0.8457, 0.7655], ["N", 0.6053, 0.8011, 0.8862], ["O", 0.6352, 0.8985, 0.3177], ["O", 0.9905, 0.2164, 0.4686], ["B", 0.5545, 0.3409, 0.4857], ["B", 0.0471, 0.5546, 0.2414], ["O", 0.3258, 0.0418, 0.7273], ["B", 0.7701, 0.359, 0.2622], ["B", 0.2214, 0.5979, 0.8347], ["O", 0.6843, 0.3993, 0.2454], ["O", 0.0274, 0.0104, 0.2323], ["O", 0.5753, 0.9125, 0.6844], ["B", 0.1186, 0.8721, 0.8842], ["B", 0.1138, 0.236, 0.8825], ["O", 0.1119, 0.6889, 0.2379], ["B", 0.1179, 0.5069, 0.6893], ["O", 0.2562, 0.8162, 0.7086], ["O", 0.3244, 0.0924, 0.6112], ["O", 0.4288, 0.025, 0.5126], ["B", 0.7031, 0.7346, 0.4351], ["B", 0.1447, 0.3843, 0.3918], ["O", 0.104, 0.4755, 0.2378], ["O", 0.0078, 0.1208, 0.8644], ["B", 0.8639, 0.5285, 0.745], ["O", 0.2592, 0.1642, 0.2392], ["O", 0.9746, 0.6446, 0.7281], ["O", 0.5637, 0.2324, 0.4695], ["O", 0.824, 0.0026, 0.4964], ["O", 0.396, 0.3289, 0.3934], ["O", 0.0256, 0.6969, 0.3661], ["B", 0.3218, 0.1612, 0.7477], ["B", 0.1121, 0.1499, 0.7199], ["B", 0.2491, 0.0494, 0.5702], ["B", 0.7859, 0.5685, 0.8267], ["O", 0.5506, 0.7908, 0.6173], ["O", 0.2529, 0.207, 0.7248], ["O", 0.5933, 0.0442, 0.4611], ["O", 0.584, 0.6755, 0.7921], ["O", 0.8624, 0.0762, 0.2344], ["O", 0.4012, 0.2041, 0.7852], ["O", 0.767, 0.8373, 0.2254], ["B", 0.4496, 0.1694, 0.6267], ["B", 0.6365, 0.2434, 0.6469], ["O", 0.5503, 0.3629, 0.5324], ["O", 0.1766, 0.9232, 0.2373], ["O", 0.82, 0.6359, 0.2147], ["O", 0.8127, 0.1229, 0.334], ["O", 0.2589, 0.1412, 0.5382], ["B", 0.2407, 0.2761, 0.2438], ["O", 0.4359, 0.8068, 0.3987], ["O", 0.0074, 0.7748, 0.2898], ["N", 0.6786, 0.9746, 0.3975], ["O", 0.7044, 0.8, 0.6736], ["O", 0.2198, 0.5833, 0.5532], ["O", 0.6168, 0.4781, 0.372], ["B", 0.0993, 0.7967, 0.2558], ["O", 0.1734, 0.7993, 0.8967], ["B", 0.5108, 0.7126, 0.7654], ["N", 0.6155, 0.9255, 0.2346], ["B", 0.8543, 0.3733, 0.554], ["O", 0.092, 0.3409, 0.8914], ["N", 0.0543, 0.1409, 0.6768], ["O", 0.4003, 0.6242, 0.7384], ["O", 0.8021, 0.2076, 0.4283], ["B", 0.0622, 0.3486, 0.2568], ["B", 0.5534, 0.8757, 0.2787], ["N", 0.9168, 0.131, 0.6024], ["O", 0.7668, 0.2812, 0.6548], ["B", 0.6305, 0.351, 0.565], ["O", 0.4866, 0.5122, 0.2421], ["B", 0.8575, 0.178, 0.5775], ["O", 0.7485, 0.7732, 0.4794], ["N", 0.5779, 0.2727, 0.6065], ["B", 0.326, 0.7167, 0.3151], ["B", 0.1891, 0.7078, 0.8712], ["O", 0.8137, 0.6275, 0.3323], ["B", 0.7329, 0.5986, 0.3716], ["O", 0.2255, 0.5043, 0.3699], ["O", 0.1757, 0.2864, 0.4015], ["O", 0.8246, 0.4074, 0.7245], ["O", 0.9772, 0.3154, 0.2943], ["O", 0.19, 0.62, 0.6621], ["B", 0.5776, 0.5619, 0.8094], ["O", 0.0541, 0.0639, 0.4978], ["O", 0.7879, 0.5312, 0.7808], ["B", 0.956, 0.093, 0.4869], ["O", 0.7699, 0.6929, 0.4063], ["O", 0.076, 0.6791, 0.5654], ["O", 0.6951, 0.8379, 0.5523], ["B", 0.7085, 0.0002, 0.3487], ["O", 0.7497, 0.2521, 0.2857], ["B", 0.9963, 0.1124, 0.2352], ["B", 0.7513, 0.947, 0.2301], ["O", 0.6774, 0.5792, 0.8405], ["O", 0.8573, 0.7569, 0.7105], ["B", 0.8646, 0.369, 0.685], ["O", 0.358, 0.8088, 0.4758], ["O", 0.2645, 0.5373, 0.8056], ["O", 0.2572, 0.6395, 0.8818], ["B", 0.5707, 0.7682, 0.5719], ["B", 0.466, 0.0758, 0.7118], ["B", 0.1578, 0.0333, 0.2363], ["O", 0.9112, 0.9333, 0.8146], ["O", 0.4174, 0.8048, 0.2834], ["B", 0.219, 0.9076, 0.7204], ["B", 0.1592, 0.7339, 0.3691], ["B", 0.6142, 0.8365, 0.6589], ["B", 0.3831, 0.8886, 0.5141], ["B", 0.9512, 0.7011, 0.3299], ["O", 0.8983, 0.4856, 0.2468], ["O", 0.2325, 0.7523, 0.3294], ["O", 0.8278, 0.9374, 0.7385], ["O", 0.5061, 0.298, 0.8552], ["B", 0.794, 0.5203, 0.2325], ["O", 0.7686, 0.4206, 0.5559], ["B", 0.5304, 0.1052, 0.4818], ["O", 0.0927, 0.8855, 0.7252], ["O", 0.1438, 0.6611, 0.8255], ["O", 0.3277, 0.4796, 0.3017], ["O", 0.7982, 0.2304, 0.5538], ["N", 0.5096, 0.1539, 0.6714], ["B", 0.2795, 0.2741, 0.4192], ["B", 0.9988, 0.0019, 0.8515], ["O", 0.5893, 0.7356, 0.4189], ["B", 0.363, 0.434, 0.2625], ["B", 0.5514, 0.9263, 0.7301], ["N", 0.1016, 0.2515, 0.2409], ["O", 0.4768, 0.4363, 0.7971], ["O", 0.1869, 0.8153, 0.6326], ["H", 0.5536, 0.8892, 0.2065], ["H", 0.5374, 0.5987, 0.2573], ["H", 0.7444, 0.6508, 0.2099], ["H", 0.8622, 0.8642, 0.2259], ["H", 0.2422, 0.1705, 0.8864], ["H", 0.549, 0.3786, 0.8742], ["H", 0.9527, 0.5776, 0.8443], ["H", 0.1689, 0.4152, 0.9061]]}, "structure_after_r2scan": {"lattice_angstrom": [[11.46, 0.0, 0.0], [-5.73, 9.924, 0.0], [0.0, 0.0, 28.463]], "sites_fractional": [["Mo", 0.2097, 0.6459, 0.0602], ["Se", 0.8779, 0.3168, 0.0014], ["Se", 0.8784, 0.318, 0.1193], ["Mo", 0.3827, 0.9888, 0.0604], ["Se", 0.045, 0.6486, 0.0013], ["Se", 0.0441, 0.649, 0.1181], ["Mo", 0.2124, 0.1512, 0.0598], ["Se", 0.8779, 0.8152, 0.9998], ["Se", 0.8793, 0.8164, 0.1186], ["Mo", 0.3753, 0.4828, 0.0601], ["Se", 0.0437, 0.1513, 0.0022], ["Se", 0.0432, 0.1502, 0.117], ["Mo", 0.5442, 0.8147, 0.0602], ["Se", 0.2121, 0.4843, 0.0012], ["Se", 0.2125, 0.4838, 0.1194], ["Mo", 0.5441, 0.3126, 0.0603], ["Se", 0.2116, 0.9835, 0.0025], ["Se", 0.2096, 0.9824, 0.1173], ["Mo", 0.7164, 0.6529, 0.0597], ["Se", 0.3796, 0.3173, 0.002], ["Se", 0.378, 0.3169, 0.1183], ["Mo", 0.8783, 0.9776, 0.0594], ["Se", 0.5451, 0.6488, 0.002], ["Se", 0.5457, 0.6485, 0.118], ["Mo", 0.7095, 0.1543, 0.0605], ["Se", 0.3776, 0.8174, 0.0029], ["Se", 0.3773, 0.8166, 0.118], ["Mo", 0.8791, 0.4825, 0.0597], ["Se", 0.5453, 0.1507, 0.001], ["Se", 0.5448, 0.1505, 0.1201], ["Mo", 0.0395, 0.8135, 0.0594], ["Se", 0.7106, 0.4817, 0.0018], ["Se", 0.7112, 0.4814, 0.1175], ["Mo", 0.0468, 0.3227, 0.0601], ["Se", 0.7113, 0.985, 0.0029], ["Se", 0.7129, 0.9842, 0.1171], ["N", 0.081, 0.9995, 0.8703], ["B", 0.2774, 0.5753, 0.7619], ["B", 0.0942, 0.5778, 0.5646], ["B", 0.9587, 0.0367, 0.7642], ["O", 0.5496, 0.4279, 0.4515], ["B", 0.921, 0.2597, 0.4335], ["O", 0.9876, 0.4493, 0.5601], ["O", 0.5319, 0.03, 0.7398], ["B", 0.5086, 0.4075, 0.4054], ["B", 0.9735, 0.7669, 0.7335], ["O", 0.1591, 0.5017, 0.7381], ["O", 0.9865, 0.406, 0.6817], ["B", 0.2803, 0.5429, 0.3286], ["B", 0.8126, 0.852, 0.7109], ["O", 0.8877, 0.6276, 0.857], ["B", 0.3423, 0.6993, 0.5549], ["O", 0.1627, 0.9176, 0.5671], ["O", 0.2281, 0.2929, 0.8972], ["B", 0.1829, 0.1435, 0.501], ["O", 0.009, 0.3631, 0.4052], ["B", 0.7461, 0.8685, 0.5062], ["B", 0.4393, 0.3144, 0.8206], ["O", 0.187, 0.7442, 0.4123], ["B", 0.6805, 0.073, 0.4261], ["N", 0.7232, 0.8775, 0.8881], ["B", 0.5457, 0.831, 0.4043], ["B", 0.3125, 0.784, 0.4288], ["B", 0.0127, 0.1595, 0.6367], ["B", 0.8218, 0.2042, 0.2926], ["O", 0.2655, 0.2094, 0.4635], ["B", 0.1506, 0.8098, 0.5919], ["O", 0.0825, 0.1449, 0.7545], ["O", 0.3606, 0.8297, 0.5565], ["O", 0.454, 0.6877, 0.5486], ["B", 0.2061, 0.7483, 0.6716], ["O", 0.5723, 0.8548, 0.7611], ["N", 0.6163, 0.83, 0.8793], ["O", 0.61, 0.8749, 0.3167], ["O", 0.971, 0.2241, 0.4714], ["B", 0.5459, 0.3371, 0.4833], ["B", 0.0281, 0.5398, 0.2345], ["O", 0.3305, 0.0412, 0.731], ["B", 0.7522, 0.3353, 0.2435], ["B", 0.2278, 0.6425, 0.8391], ["O", 0.6656, 0.375, 0.2274], ["O", 0.0104, 0.9985, 0.2277], ["O", 0.5925, 0.926, 0.6812], ["B", 0.1206, 0.9199, 0.8837], ["B", 0.1093, 0.2809, 0.8822], ["O", 0.0919, 0.6745, 0.2359], ["B", 0.1078, 0.5099, 0.6962], ["O", 0.2507, 0.8116, 0.7146], ["O", 0.32, 0.1004, 0.614], ["O", 0.4191, 0.0251, 0.5109], ["B", 0.6865, 0.7319, 0.4317], ["B", 0.1336, 0.3814, 0.3942], ["O", 0.0886, 0.4636, 0.235], ["O", 0.0132, 0.1702, 0.8579], ["B", 0.8495, 0.5267, 0.7499], ["O", 0.2422, 0.1499, 0.2373], ["O", 0.9682, 0.6463, 0.7402], ["O", 0.5533, 0.2282, 0.4665], ["O", 0.8136, 0.0017, 0.4929], ["O", 0.3774, 0.3234, 0.3937], ["O", 0.0029, 0.6777, 0.3638], ["B", 0.3358, 0.1695, 0.7483], ["B", 0.1521, 0.1841, 0.7124], ["B", 0.2434, 0.0544, 0.5739], ["B", 0.7776, 0.5748, 0.8296], ["O", 0.5619, 0.7851, 0.6187], ["O", 0.2887, 0.2243, 0.7179], ["O", 0.5839, 0.0395, 0.4604], ["O", 0.5838, 0.6727, 0.7905], ["O", 0.8472, 0.0675, 0.2304], ["O", 0.393, 0.2048, 0.7902], ["O", 0.7503, 0.8276, 0.2241], ["B", 0.4478, 0.1741, 0.6281], ["B", 0.634, 0.2466, 0.6465], ["O", 0.5464, 0.36, 0.5302], ["O", 0.1568, 0.909, 0.235], ["O", 0.8012, 0.6268, 0.2153], ["O", 0.7771, 0.1099, 0.3264], ["O", 0.2461, 0.1421, 0.5415], ["B", 0.2236, 0.2609, 0.2415], ["O", 0.4144, 0.8, 0.4004], ["O", 0.9915, 0.7616, 0.2881], ["N", 0.6559, 0.968, 0.3933], ["O", 0.7121, 0.8018, 0.6779], ["O", 0.2183, 0.5887, 0.5586], ["O", 0.5948, 0.4752, 0.3696], ["B", 0.0797, 0.7822, 0.2526], ["O", 0.1739, 0.8456, 0.8966], ["B", 0.5174, 0.7189, 0.7644], ["N", 0.5987, 0.914, 0.2336], ["B", 0.8518, 0.3759, 0.5584], ["O", 0.0869, 0.3866, 0.888], ["N", 0.0997, 0.1832, 0.6687], ["O", 0.3986, 0.6365, 0.7401], ["O", 0.7881, 0.1997, 0.4234], ["B", 0.0455, 0.3355, 0.2526], ["B", 0.5329, 0.8576, 0.276], ["N", 0.9244, 0.134, 0.6015], ["O", 0.7662, 0.2863, 0.6538], ["B", 0.6252, 0.3481, 0.5637], ["O", 0.4737, 0.4924, 0.249], ["B", 0.8616, 0.1836, 0.5798], ["O", 0.7344, 0.7722, 0.4759], ["N", 0.5739, 0.2725, 0.6055], ["B", 0.3054, 0.6991, 0.3124], ["B", 0.1904, 0.7517, 0.8741], ["O", 0.7943, 0.6194, 0.3299], ["B", 0.7137, 0.5941, 0.3682], ["O", 0.2214, 0.4983, 0.3723], ["O", 0.1588, 0.2814, 0.4081], ["O", 0.8074, 0.4181, 0.7211], ["O", 0.9551, 0.2965, 0.2891], ["O", 0.1695, 0.6175, 0.6654], ["B", 0.5655, 0.5585, 0.8123], ["O", 0.0454, 0.0778, 0.5001], ["O", 0.77, 0.5127, 0.7867], ["B", 0.9442, 0.1011, 0.4876], ["O", 0.7512, 0.6889, 0.4028], ["O", 0.0754, 0.6838, 0.5729], ["O", 0.6933, 0.8395, 0.5503], ["B", 0.6837, 0.9871, 0.3436], ["O", 0.7315, 0.2277, 0.2668], ["B", 0.981, 0.1015, 0.2301], ["B", 0.7349, 0.9375, 0.2267], ["O", 0.6642, 0.5751, 0.8434], ["O", 0.8579, 0.7649, 0.7228], ["B", 0.8559, 0.3721, 0.6865], ["O", 0.3308, 0.8043, 0.4762], ["O", 0.2769, 0.5864, 0.8102], ["O", 0.2654, 0.691, 0.885], ["B", 0.5722, 0.7697, 0.5721], ["B", 0.4694, 0.0791, 0.7126], ["B", 0.1395, 0.0193, 0.2325], ["O", 0.9294, 0.9846, 0.8078], ["O", 0.3964, 0.7878, 0.2814], ["B", 0.2211, 0.9083, 0.7273], ["B", 0.1365, 0.7159, 0.3675], ["B", 0.627, 0.8406, 0.6596], ["B", 0.3709, 0.8884, 0.5136], ["B", 0.9319, 0.6871, 0.3269], ["O", 0.8798, 0.4673, 0.2332], ["O", 0.2119, 0.7318, 0.3289], ["O", 0.8643, 0.9768, 0.7285], ["O", 0.4662, 0.2898, 0.8642], ["B", 0.7731, 0.5018, 0.2185], ["O", 0.7647, 0.4209, 0.5558], ["B", 0.5208, 0.102, 0.4798], ["O", 0.096, 0.8876, 0.7347], ["O", 0.1431, 0.6969, 0.8287], ["O", 0.2952, 0.4545, 0.3012], ["O", 0.7978, 0.2336, 0.5573], ["N", 0.5096, 0.1595, 0.6721], ["B", 0.2664, 0.2712, 0.4221], ["B", 0.0092, 0.0526, 0.8469], ["O", 0.5716, 0.7322, 0.4173], ["B", 0.3443, 0.4152, 0.2634], ["B", 0.5676, 0.9366, 0.7275], ["N", 0.0869, 0.2397, 0.2374], ["O", 0.4573, 0.4347, 0.8031], ["O", 0.1988, 0.8271, 0.6372], ["H", 0.5423, 0.903, 0.2047], ["H", 0.5246, 0.5751, 0.2665], ["H", 0.7297, 0.6446, 0.2065], ["H", 0.8453, 0.8546, 0.222], ["H", 0.2259, 0.2075, 0.8988], ["H", 0.4925, 0.3612, 0.8869], ["H", 0.961, 0.6207, 0.8431], ["H", 0.1461, 0.4468, 0.9121]]}, "definitions": "The barrier for holes is the channel's valence edge less the insulator's, and that for electrons is the insulator's conduction edge less the channel's. By our own rule, the glass's valence edge passes over one filled level for every 20 anions, which in oxides usually puts it 0.2 to 0.7 eV under the highest, and with nitrogen can put it further. Its conduction edge passes over up to as many empty levels that are spread over fewer than ten atoms.", "run_times": ["r²SCAN and HSE06 on the channel in our DFT code, 2 runs (3 to 12 atoms): 10 to 58 s each on 16 vCPUs (AMD EPYC).", "melt, quench and vibrations of the glass with PET-MAD, 6 runs (136 atoms): 3,116 to 3,662 s each on 4 vCPUs (AMD EPYC).", "r²SCAN relaxation of the glass in our DFT code, 6 runs (136 atoms): 267 to 614 s each on 16 vCPUs (AMD EPYC).", "levels of the glass in our DFT code, once with HSE06 and twice with dielectric-dependent PBE0, 6 runs (136 atoms): 263 to 459 s each on 16 vCPUs (AMD EPYC, Intel Xeon).", "melt and quench of the film with PET-MAD, 16 runs (172 atoms): 2,435 to 3,441 s each on 4 vCPUs (AMD EPYC).", "relaxation of the sheet on the film with PET-MAD and D3, 16 runs (208 atoms): 508 to 1,264 s each on 4 vCPUs (AMD EPYC).", "r²SCAN+rVV10 relaxation of the stack in our DFT code, 16 runs (208 atoms): 75 to 207 s each on 16 vCPUs (AMD EPYC, Intel Xeon)."]}